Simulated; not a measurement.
{"material": "Fm-3m NdTe(100) on Im-3m Cr(100)", "family": "joints between two conductors", "design": {"substrate": "Cr", "film": "NdTe", "fit": 1}, "method": "One abrupt interface between two stoichiometric slabs in vacuum, at 0 K, with the film strained to the substrate. Indices are on the axes of each space group's standard setting. Each crystal was relaxed beforehand in r²SCAN+rVV10 in VASP. The learned potential PET-MAD ranked its faces and endings, and with D3 chose the arrangement, and but for magnetic metals and some other magnets set the film's thinning and inner displacements and each slab's far face, which DFT holds as they are. r²SCAN+rVV10 in our DFT code (PAW, 480 eV, dipole correction) relaxed up to 6 Å on each side of the interface, and the same atoms of each slab alone, for up to three pairs of endings. The values are those of the pair with the highest work of separation less the cost of its two cuts, which is the potential's less what the bare slabs gain in DFT.", "check_against_measurements": {"summary": "The works were compared with published values for 30 pairs. The 6 pairs of solid elements, whose values rest on estimated surface energies, were 0.27 J/m² off (root mean square), but the 24 of a metal on a carbide, nitride or boride, mostly measured as liquid drops and then raised by 28% (the median by which the solid metals' calculated surface energies exceed their liquids' measured surface tensions), were 1.3 J/m² too high on average, and their differences hardly beat predicting none (1.15 against 1.26 J/m²). The work functions of 41 faces, nearly all of elements, were 0.31 eV off, and 0.11 eV too low on average. Works between other compounds, and the distance, are unchecked. About a fifth of the library was added after this comparison: most of its magnets, ordered alloys and semimetals, every crystal of over 24 atoms, and those with Pr, Nd or a noble gas.", "properties": {"work of separation": {"bar": "missed, with an error in a change of 1.18 J/m², against a bar of 0.45 and 1.44 for predicting no change", "least_change_taken_as_resolved": "1.45 J/m²"}, "contact potential": {"bar": "missed, with an error in a change of 0.41 eV, against a bar of 0.30 and 0.82 for predicting no change", "least_change_taken_as_resolved": "0.45 eV"}}}, "warnings": ["r²SCAN makes chromium's moments several times too large, and its real order is a spin-density wave, so these values needn't be real chromium's.", "The 4f electrons of Nd are held in the core, as for a trivalent atom, by pslibrary's PAW files with an added f projector that was set by agreement with VASP.", "Chromium's calculated lattice constant is 2.3% over the measured one, so the strains aren't real chromium's.", "Nothing tests whether the two crystals would react, or whether this interface could be grown. Other faces, endings or oxygen contents can give very different values."], "substrate": {"formula": "Cr", "space_group": "Im-3m", "lattice_lengths_A": [2.951, 2.951, 2.951], "face": "(100)", "cells_in_the_ending": 1, "outer_planes_before_relaxing": "Cr, Cr at 1.5 Å, Cr at 3.0 Å", "bare_work_function_eV": 3.83}, "film": {"formula": "NdTe", "space_group": "Fm-3m", "lattice_lengths_A": [6.339, 6.339, 6.339], "face": "(100)", "cells_in_the_ending": 1, "outer_planes_before_relaxing": "NdTe, NdTe at 3.2 Å", "note": "The lattice lengths are the unstrained crystal's, and the bare levels the strained film's.", "bare_work_function_eV": 3.3}, "fit": "4 cells of NdTe(100) on 9 of Cr(100), with [01-1] along [010], in 78.4 Å² and 104 atoms; the film is strained by −1.2% and −1.2% in the plane and +0.5% along its normal", "values": {"work_of_separation_J_per_m2": 1.44, "shortest_distance_across_A": 2.67, "contact_potential_eV": -0.53}, "standard_errors": {}, "definitions": {"work_of_separation_J_per_m2": "The energy to part the interface into two relaxed slabs, with the film still strained.", "shortest_distance_across_A": "The shortest distance between an atom of the substrate and one of the film.", "contact_potential_eV": "The film's work function less the substrate's, on the bare faces that join."}, "search": ["the learned potential PET-MAD, with D3's dispersion, relaxed 32 placings, and has a work of separation of 1.51 J/m² for this one", "Cr ends, before relaxing and in one cell of its face, in Cr, Cr at 1.5 Å, Cr at 3.0 Å", "NdTe ends, before relaxing and in one cell of its face, in NdTe, NdTe at 3.2 Å", "the potential has no spin, and was given V in place of Cr and La in place of Nd", "in the search, magnetic Cr kept its bulk's structure throughout"], "other_endings": [], "bonding": "shortest distance across 2.67 Å (Te–Cr, the film's atom first); contacts within 1.17 times their covalent radii and 0.7 Å of both atoms' shortest: Te–Cr 11.5 per nm² at 2.67–2.98 Å, Nd–Cr 5.1 per nm² at 3.07 Å", "magnetism": ["bulk Cr is antiferromagnetic, with 2.7 µB on Cr, which came lowest from 3 collinear starts in VASP's r²SCAN before it was relaxed, by 293 meV for each magnetic atom; longer and non-collinear orders weren't tried, and the real crystal's may differ", "in our DFT code's spheres, which differ from VASP's, its magnetic atoms nearest the interface have 3.0 to 3.1 µB on Cr, against 3.3 µB on Cr at the bare face; inside the slab they have 2.5 µB on Cr", "Cr's cells are counted as magnetic ones, and its slab's moments needn't cancel", "with spins started as in the bulk, the joined cell has 1.7 µB, and its parts 0.0"], "moments_of_the_structures_atoms_bohr_magnetons": [-3.27, 2.66, -2.47, 2.51, -2.49, 2.5, -2.53, 3.06, -3.27, 2.66, -2.47, 2.52, -2.49, 2.53, -2.53, 3.13, -3.28, 2.66, -2.48, 2.51, -2.5, 2.5, -2.55, 3.06, -3.27, 2.66, -2.47, 2.52, -2.49, 2.53, -2.53, 3.13, -3.27, 2.66, -2.47, 2.53, -2.49, 2.56, -2.53, 3.02, -3.28, 2.66, -2.48, 2.52, -2.5, 2.53, -2.55, 3.13, -3.28, 2.66, -2.48, 2.51, -2.5, 2.5, -2.55, 3.06, -3.28, 2.66, -2.48, 2.52, -2.5, 2.53, -2.55, 3.13, -3.27, 2.66, -2.48, 2.51, -2.47, 2.5, -2.42, 3.06, 0.02, 0.0, 0.01, 0.0, -0.02, 0.01, 0.14, -0.0, 0.03, 0.0, 0.01, 0.0, 0.01, 0.01, 0.14, -0.02, 0.03, 0.0, 0.01, 0.0, 0.01, 0.01, 0.14, -0.02, 0.03, 0.0, 0.01, 0.0, 0.05, 0.01, 0.14, -0.06], "structure": {"cell_A": [[8.852, 0.0, 0.0], [0.0, 8.852, 0.0], [0.0, 0.0, 36.0]], "symbols": "Cr Cr Cr Cr Cr Cr Cr Cr Cr Cr Cr Cr Cr Cr Cr Cr Cr Cr Cr Cr Cr Cr Cr Cr Cr Cr Cr Cr Cr Cr Cr Cr Cr Cr Cr Cr Cr Cr Cr Cr Cr Cr Cr Cr Cr Cr Cr Cr Cr Cr Cr Cr Cr Cr Cr Cr Cr Cr Cr Cr Cr Cr Cr Cr Cr Cr Cr Cr Cr Cr Cr Cr Nd Te Nd Te Nd Te Nd Te Nd Te Nd Te Nd Te Nd Te Nd Te Nd Te Nd Te Nd Te Nd Te Nd Te Nd Te Nd Te", "substrate_atoms": 72, "positions_from_the_learned_potential_A": [[1.48, 1.48, 6.54], [0.0, 0.0, 8.02], [1.48, 1.48, 9.49], [0.0, 0.0, 10.97], [1.48, 1.48, 12.44], [0.0, 0.0, 13.92], [1.48, 1.48, 15.4], [0.0, 0.0, 16.87], [1.48, 4.43, 6.54], [0.0, 2.95, 8.02], [1.48, 4.43, 9.49], [0.0, 2.95, 10.97], [1.48, 4.43, 12.44], [0.0, 2.95, 13.92], [1.48, 4.43, 15.4], [0.0, 2.95, 16.87], [1.48, 7.38, 6.54], [0.0, 5.9, 8.02], [1.48, 7.38, 9.49], [0.0, 5.9, 10.97], [1.48, 7.38, 12.44], [0.0, 5.9, 13.92], [1.48, 7.38, 15.4], [0.0, 5.9, 16.87], [4.43, 1.48, 6.54], [2.95, 0.0, 8.02], [4.43, 1.48, 9.49], [2.95, 0.0, 10.97], [4.43, 1.48, 12.44], [2.95, 0.0, 13.92], [4.43, 1.48, 15.4], [2.95, 0.0, 16.87], [4.43, 4.43, 6.54], [2.95, 2.95, 8.02], [4.43, 4.43, 9.49], [2.95, 2.95, 10.97], [4.43, 4.43, 12.44], [2.95, 2.95, 13.92], [4.43, 4.43, 15.4], [2.95, 2.95, 16.87], [4.43, 7.38, 6.54], [2.95, 5.9, 8.02], [4.43, 7.38, 9.49], [2.95, 5.9, 10.97], [4.43, 7.38, 12.44], [2.95, 5.9, 13.92], [4.43, 7.38, 15.4], [2.95, 5.9, 16.87], [7.38, 1.48, 6.54], [5.9, 0.0, 8.02], [7.38, 1.48, 9.49], [5.9, 0.0, 10.97], [7.38, 1.48, 12.44], [5.9, 0.0, 13.92], [7.38, 1.48, 15.4], [5.9, 0.0, 16.87], [7.38, 4.43, 6.54], [5.9, 2.95, 8.02], [7.38, 4.43, 9.49], [5.9, 2.95, 10.97], [7.38, 4.43, 12.44], [5.9, 2.95, 13.92], [7.38, 4.43, 15.4], [5.9, 2.95, 16.87], [7.38, 7.38, 6.54], [5.9, 5.9, 8.02], [7.38, 7.38, 9.49], [5.9, 5.9, 10.97], [7.38, 7.38, 12.44], [5.9, 5.9, 13.92], [7.38, 7.38, 15.4], [5.9, 5.9, 16.87], [2.96, 2.95, 28.97], [0.75, 5.17, 29.46], [0.75, 5.16, 26.08], [2.96, 2.95, 25.87], [2.96, 2.94, 22.7], [0.74, 5.17, 22.83], [0.79, 5.1, 19.61], [2.96, 2.94, 19.61], [7.39, 2.95, 28.97], [5.17, 5.17, 29.46], [5.17, 5.16, 26.08], [7.39, 2.95, 25.87], [7.37, 2.95, 22.58], [5.17, 5.17, 22.83], [5.11, 5.1, 19.62], [7.37, 2.94, 19.33], [2.96, 7.38, 28.97], [0.75, 0.74, 29.46], [0.75, 0.74, 26.08], [2.96, 7.38, 25.87], [2.96, 7.38, 22.58], [0.73, 0.72, 22.82], [0.8, 0.79, 19.61], [2.95, 7.37, 19.33], [7.39, 7.38, 28.97], [5.17, 0.74, 29.46], [5.17, 0.74, 26.08], [7.39, 7.38, 25.87], [7.38, 7.36, 22.55], [5.19, 0.72, 22.83], [5.12, 0.78, 19.62], [7.38, 7.37, 18.96]], "relaxed_positions_A": [[1.48, 1.48, 6.54], [0.0, 0.0, 8.02], [1.48, 1.48, 9.49], [0.0, 0.0, 10.97], [1.48, 1.48, 12.46], [0.0, 0.0, 13.9], [1.47, 1.47, 15.48], [-0.04, -0.04, 16.8], [1.48, 4.43, 6.54], [0.0, 2.95, 8.02], [1.48, 4.43, 9.49], [0.0, 2.95, 10.97], [1.48, 4.42, 12.46], [0.0, 2.95, 13.94], [1.47, 4.43, 15.48], [-0.02, 2.95, 16.93], [1.48, 7.38, 6.54], [0.0, 5.9, 8.02], [1.48, 7.38, 9.49], [0.0, 5.9, 10.97], [1.48, 7.38, 12.44], [0.0, 5.9, 13.9], [1.47, 7.38, 15.4], [-0.04, 5.94, 16.8], [4.43, 1.48, 6.54], [2.95, 0.0, 8.02], [4.43, 1.48, 9.49], [2.95, 0.0, 10.97], [4.42, 1.48, 12.46], [2.95, 0.0, 13.94], [4.43, 1.47, 15.48], [2.95, -0.02, 16.93], [4.43, 4.43, 6.54], [2.95, 2.95, 8.02], [4.43, 4.43, 9.49], [2.95, 2.95, 10.97], [4.42, 4.42, 12.46], [2.95, 2.95, 13.97], [4.43, 4.43, 15.48], [2.95, 2.95, 16.93], [4.43, 7.38, 6.54], [2.95, 5.9, 8.02], [4.43, 7.38, 9.49], [2.95, 5.9, 10.97], [4.42, 7.38, 12.44], [2.95, 5.9, 13.94], [4.43, 7.38, 15.4], [2.95, 5.93, 16.93], [7.38, 1.48, 6.54], [5.9, 0.0, 8.02], [7.38, 1.48, 9.49], [5.9, 0.0, 10.97], [7.38, 1.48, 12.44], [5.9, 0.0, 13.9], [7.38, 1.47, 15.4], [5.94, -0.04, 16.8], [7.38, 4.43, 6.54], [5.9, 2.95, 8.02], [7.38, 4.43, 9.49], [5.9, 2.95, 10.97], [7.38, 4.42, 12.44], [5.9, 2.95, 13.94], [7.38, 4.43, 15.4], [5.93, 2.95, 16.93], [7.38, 7.38, 6.54], [5.9, 5.9, 8.02], [7.38, 7.38, 9.49], [5.9, 5.9, 10.97], [7.38, 7.38, 12.42], [5.9, 5.9, 13.9], [7.38, 7.38, 15.31], [5.94, 5.94, 16.8], [2.95, 2.95, 28.84], [0.74, 5.16, 29.33], [0.74, 5.16, 25.95], [2.95, 2.95, 25.74], [2.95, 2.94, 22.65], [0.72, 5.18, 22.78], [0.77, 5.13, 19.65], [2.96, 2.95, 19.6], [7.38, 2.95, 28.84], [5.17, 5.16, 29.33], [5.17, 5.16, 25.95], [7.38, 2.95, 25.74], [7.38, 2.95, 22.5], [5.18, 5.18, 22.78], [5.14, 5.13, 19.65], [7.38, 2.95, 19.35], [2.95, 7.38, 28.84], [0.74, 0.74, 29.33], [0.74, 0.73, 25.95], [2.95, 7.37, 25.74], [2.95, 7.38, 22.5], [0.72, 0.71, 22.78], [0.77, 0.77, 19.65], [2.95, 7.37, 19.35], [7.38, 7.38, 28.84], [5.17, 0.74, 29.33], [5.17, 0.73, 25.95], [7.38, 7.37, 25.74], [7.38, 7.37, 22.27], [5.19, 0.72, 22.78], [5.14, 0.76, 19.65], [7.38, 7.38, 18.98]], "largest_force_eV_per_A": 0.072}, "run_times": ["structure search with the learned potential PET-MAD and D3 (104 atoms): 102 s on 16 vCPUs (AMD EPYC).", "r²SCAN+rVV10 relaxation of a slab in our DFT code, 3 runs (32 to 104 atoms): 59 to 1,085 s each on 16 vCPUs (AMD EPYC, Intel Xeon).", "r²SCAN+rVV10 single point of a slab in our DFT code (104 atoms): 235 s on 60 vCPUs (AMD EPYC).", "r²SCAN+rVV10 single point of a slab in our DFT code, 2 runs (32 to 72 atoms): 30 to 289 s each on 16 vCPUs (AMD EPYC, Intel Xeon)."]}